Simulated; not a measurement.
{"formula": "RbAgFeCl5", "space_group": "C2/c", "property": "refractive index and optical absorption", "method": {"name": "r²SCAN+U+rVV10 by independent particles, moved to HSE06's gap, without excitons, local fields, phonons or spin–orbit coupling", "program": "dft", "known_error": "We have no test on magnets, and in our tests on 54 other crystals with direct gaps over 1.2 eV, it missed the refractive index measured below the gap by 3% on average."}, "notes": ["In a magnet one shift for all transitions is crude, and those within an ion's own shell, which colour many such crystals, are missing.", "The onsets share the error of HSE06's gap. In our tests on 44 magnetic insulators of 3d metals, HSE06 missed the measured gap, mostly an edge of absorption, by 0.7 eV on average, and was usually too wide.", "The remaining notes are on the crystal's structure and ground state.", "In our tests on five chlorides and bromides, the gap in r²SCAN with a U was up to 1.5 eV too narrow.", "r²SCAN+U+rVV10 can choose the wrong magnetic order, or give one to a crystal that really has none."], "values": {"refractive_index_at_long_wavelengths": 1.87, "electronic_permittivity": 3.49, "refractive_index_at_589_nm": 2.05, "refractive_index_at_589_nm_by_polarisation": {"at 10° from c": 1.52, "at 34° from a": 2.21, "at 14° from b": 2.32}, "birefringence_at_long_wavelengths": 0.067, "birefringence_at_589_nm": 0.8, "abbe_number": null, "onset_of_direct_absorption_at_1_per_μm_eV": 1.88, "onset_above_band_gap_eV": 0.0, "onset_of_direct_absorption_at_10_per_μm_eV": 1.94, "direct_absorption_at_589_nm_per_μm": 9.1, "efficiency_of_an_ideal_solar_cell_0.5_μm_thick_by_direct_absorption_percent": 23.7}, "structure": {"cell": {"a": 9.058, "b": 12.377, "c": 8.706, "beta": 111.36}, "sites": [["Rb", "4e", 0, 0.3448, 0.25], ["Ag", "4a", 0, 0, 0], ["Fe", "4e", 0, 0.6771, 0.25], ["Cl", "4e", 0, 0.085, 0.25], ["Cl", "8f", 0.1249, 0.2197, 0.6296], ["Cl", "8f", 0.1655, 0.4257, 0.9467]], "relaxed_in": "r²SCAN+U+rVV10 (U = 2.5 eV on Fe)", "starting_structure": "a calculated one from the Alexandria database"}, "ground_state": {"method": "r²SCAN+U+rVV10", "program": "dft", "energy_above_hull_meV_per_atom": 36, "magnetic_order": "antiferromagnetic"}, "notes_on_the_results": {"notes": ["Every transition is moved up by 0.89 eV, which makes the least direct gap 1.88 eV, as in HSE06. That is also its band gap.", "The transition across r²SCAN+U+rVV10's least direct gap is weak: its Kane energy 2|p|²/m is 0.10 eV, as a mean over polarisations. That is summed over the 2 transitions within about 0.03 eV of the lowest. No transition at that point up to 3.0 eV higher has a mean Kane energy of 1 eV. But absorption is strong just above that gap, so the transition across the least direct gap doesn't describe the edge.", "The polarisations' onsets lie close together: their spread, from where one reaches 1 per μm to where all do, is 0.02 eV.", "Up to 9 eV, the mean ε₂, smoothed by 0.1 eV, has 5 peaks, of which the lowest in energy and the most prominent are 1.8 at 2.3 eV, 1.4 at 3.5 eV, 1.8 at 4.6 eV and 2.9 at 7.1 eV.", "Light of 589 nm lies above the direct gap, so the index there is the real part of a complex one, which we haven't tested and which can change fast with the wavelength. The mean index doesn't rise from 656 nm to 486, where it is 2.46 and 1.74, so it has no Abbe number.", "Sunlight (AM1.5G) offers 17.6 mA/cm² above the band gap of 1.88 eV, of which a film 500 nm thick on a mirror, with no reflection at its front, absorbs 16.4. With only the radiative loss of a perfect absorber with that gap, a film's efficiency would be 23.7%."]}, "run_times": {"this_property": ["HSE06 single point with band energies (32 atoms, 8 k-points, bands at 5 k-points, spin-polarised): 2.0 min on 32 vCPUs (Intel Xeon).", "r²SCAN+U+rVV10 single point with independent-particle optics (32 atoms, 48 k-points, 12-point k-mesh for the optics, 338 bands, k·p interpolation between the k-points, spin-polarised): 3.8 min on 16 vCPUs (Intel Xeon).", "r²SCAN+U+rVV10 single point with independent-particle optics (32 atoms, 48 k-points, 1 k-point for the optics, 70 empty bands, spin-polarised): 2.6 min on 16 vCPUs (Intel Xeon).", "Together these used 2.8 vCPU-hours."]}}